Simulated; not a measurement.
{"property": "capture of carriers at a defect's level", "host": "hexagonal La₂O₃", "formula": "La2O3", "space_group": "P-3m1", "defect": "Co on a site of La", "symbol": "Co_La", "level": "(+2/+1)", "series": ["Capture at the levels of Co_La in hexagonal La₂O₃", "Capture at the (+2/+1) level of Co_La in hexagonal La₂O₃, alone and with a neighbouring defect", "Capture at the (+2/+1) level of defects on a site of La in hexagonal La₂O₃", "Capture at the (+2/+1) level of Co on a cation's site, in several hosts"], "method": "Every value is calculated by DFT, and not measured, in our plane-wave PAW DFT code. Each is under its method's name: the screened hybrid HSE06; DD-r²SCAN, which is r²SCAN with a share of 1/ε∞ = 0.225 of unscreened exact exchange; the middle-range hybrid HISS; or plain r²SCAN, whose gap is too narrow. The cell has 120 sites, on r²SCAN's lattice, with one mean-value k-point and smooth cutoffs centred on 510 eV (HSE06 and HISS) and 540 eV (DD-r²SCAN and r²SCAN). Each charge's start came from a search of many sites, shapes and spins in r²SCAN and HSE06. HSE06 relaxed those starts. To find two states that a downhill path joins, one charge's structure is then given the other charge and relaxed. Each method relaxed both states at those spins, and followed each along the line through the minima, with closed shells kept unpolarised. Lower electronic states were searched for at both minima's structures, and not at the other points. The points take a looser SCF tolerance than the default, which moved a test's energy by under 0.2 meV. Where the carrier leaves its orbital on the defect, the difference of the two curves is extended as a straight line. Levels have Kumagai and Oba's correction (Phys. Rev. B 89, 195205), and count from that method's own band edges. The ions beyond the cell are added, as a second vibration that a point charge displaces, to the relaxation energies, Huang–Rhys factors, light, barriers and cross-sections. Cross-sections follow Alkauskas, Yan and Van de Walle (Phys. Rev. B 90, 075202), on each method's anharmonic curves. All take HSE06's electron–phonon coupling with the bands within 26 meV of the edge, uncorrected for the cell's charge, and a point charge's Sommerfeld factor at HSE06's harmonic mean mass. That analysis is by our own code. There is no spin–orbit coupling, dispersion term, vibrational entropy or narrowing of the gap by vibrations.", "lab_check": {"result": "This kind missed most of the marks that were set before it was compared with measurements. Only its levels passed. The figures are HSE06's, mostly for Si, Ge and GaN, and no gate oxide or silicon nitride was checked.", "levels": "Passed in HSE06 and DD-r²SCAN, and missed in the other two. 55 of 57 were found, and missed by 0.13 eV on average (10% of the gap), and by up to 0.67. DD-r²SCAN's missed by 0.13, HISS's by 0.18 and r²SCAN's by 0.28. Differences within a host missed by 0.14 eV, which is 90% of their mean size, though those over 0.2 eV had the right sign in 93% of pairs. The only three in oxides (Ga₂O₃ and ZnO) were all about 0.4 eV too shallow (34 to 71% of their depth). HSE06's gaps of GaN and AlN are 8% too narrow, and the other hybrids' 5 to 16% too wide. Oxides' gaps may be further off.", "relaxation_energies": "Missed. 20 were too large by 0.17 eV on average (53% of the measured mean), as an offset and not a factor, and the other hybrids' were larger still. In GaN about 0.07 eV of that comes from how the measured ones are defined. Changes within a host were good to 28%, and those over 0.1 eV had the right sign in 96% of pairs. Ten phonon energies were 37% too low, largely as they leave out the ions beyond the cell.", "light": "Missed. All 16 energies were too low, by 0.45 eV on average (17%; DD-r²SCAN's missed by 12% and HISS's by 11%) and by up to 1.3 in ZnO, though changes over 0.2 eV within a host all had the right sign. Ten widths in GaN were within 11% on average, but their order was unreliable.", "cross_sections": "Missed badly. 30 of 44 got a value. The 16 that release under three times their relaxation energy were off by a median factor of 10, and by up to 10⁵. The other 14 were off by a median factor of about 6,000, and by up to 10¹⁰ or more, nearly all too low, as were all 7 at attractive centres.", "barriers": "Missed. The cross-sections' own had a value for only 11, which missed by 0.02 eV on average, or as much as their size. Of the 16 classical barriers on the curves, 8 were under 0.1 eV, and the rest were 0.12 to 2.3 eV. So a high barrier or a small cross-section here doesn't show that the real capture is slow."}, "known_error": "A random sample, of 69 levels of 25 defects, was repeated in HSE06 in a cell about twice as large, at one k-point. In gaps over 2 eV the levels moved by 0.3% of the gap on average, the relaxation energies by 1.5% of their mean and the barriers by 5% of theirs. In narrower gaps those were 1.3%, 7% and 27%, the last mostly in a few cases. Cross-sections typically moved under twofold, but at worst by over 10⁵ (in Ge). By the later, fuller set of those repeats, about one in nine distances between the minima, and one in seven Huang–Rhys factors, moved by 10% or more. Searching 26 crossings in all coordinates changed their barriers by about 20% of their mean, and lowered 5 by over 0.1 eV. In a small cell, VASP's HSE06 repeated 172 sums of the two relaxation energies to 0.3% of their mean in the wider gaps, and to 0.5% in the narrower. In one more it ended in another electronic state, and was 55% higher. A barrier that rests on an extended curve is rough. Searching 47 defects again, with three times the random moves, found a state that was over 0.1 eV lower at 5 of their 154 stable charges (3%), all in oxides.", "definitions": "Q is the mass-weighted distance along the straight line from the higher charge's minimum (x = 0) to the lower's (x = 1). A charge's relaxation energy is its energy at the other's structure above its own minimum. Its phonon energy is from the cell's curvature along Q about that minimum, and its Huang–Rhys factor counts the phonons in its relaxation. A barrier on the curves is the least classical energy at which the two states meet, with the carrier at its band's edge. Tunnelling or a crossing off the line can make a real activation energy far lower, and a repulsive centre's field adds to it. Marcus's is (released − λ)²/4λ, for the mean relaxation energy λ, where the two are within twofold. A capture is inverted if it releases more than the final charge's relaxation energy. Light's energies are vertical ones, between the level and that band's edge. They're given where they lie in the gap and both charges keep the carrier on the defect, and don't show that it glows. A width is at half height, for a Gaussian. It takes one vibration along the line for all those in the cell, and so is narrower than they would give wherever soft and stiff ones both take part. A cross-section is for direct capture by many phonons alone, into one final structure, and is the coefficient over √(3kT/m), with the density-of-states mass. It leaves out capture through excited or hydrogen-like states, other vibrations, Auger capture and light, so a real one can be far larger. The carrier is taken to be in its band, though many oxides trap holes by themselves. A host's atom between the sites, with an empty site beside it, has sometimes just swung aside by about 1 Å, with its bonds whole. A small v is a vacancy.", "notes_with_values_in_HSE06_unless_they_name_another_method": ["In this host HSE06 traps a hole with no defect, about 0.29 eV from its band's edge. So a defect binds one only by as much as its level is deeper than that.", "Some of these results are doubtful; see the notes after them."], "band_gap_eV": {"HSE06": 5.24, "DD-r²SCAN": 6.03, "HISS": 5.89, "r²SCAN": 4.23}, "level_above_valence_band_eV": {"HSE06": 0.61, "DD-r²SCAN": 1.16, "HISS": 1.18, "r²SCAN": -0.04}, "distance_between_the_minima_u½Å": {"HSE06": 3.69, "DD-r²SCAN": 3.65, "HISS": 3.65, "r²SCAN": 3.16}, "longest_move_of_an_atom_Å": {"HSE06": 0.27, "DD-r²SCAN": 0.25, "HISS": 0.26, "r²SCAN": 0.18}, "part_of_each_relaxation_energy_from_ions_beyond_the_cell_eV": 0.31, "states": [{"charge": 2, "net_spin_μB": 6, "structure_in_HSE06": "One Co lies 0.79 Å from a 7-fold site of La, with 4 O at 1.79 to 1.84 Å.", "relaxation_is_a_rough_one_from_an_extended_curve_in": "HSE06 and r²SCAN", "relaxation_energy_eV": {"HSE06": 1.0, "DD-r²SCAN": 1.08, "HISS": 1.15, "r²SCAN": 0.7}, "phonon_energy_meV": {"HSE06": 21, "DD-r²SCAN": 22, "HISS": 23, "r²SCAN": 17}, "Huang_Rhys_factor": {"HSE06": 38.0, "DD-r²SCAN": 40.0, "HISS": 42.0, "r²SCAN": 28.0}}, {"charge": 1, "net_spin_μB": 5, "structure_in_HSE06": "One Co lies 0.87 Å from a 7-fold site of La, with 4 O at 1.79 to 1.84 Å.", "relaxation_energy_eV": {"HSE06": 1.16, "DD-r²SCAN": 1.2, "HISS": 1.24, "r²SCAN": 0.87}, "phonon_energy_meV": {"HSE06": 24, "DD-r²SCAN": 25, "HISS": 26, "r²SCAN": 23}, "Huang_Rhys_factor": {"HSE06": 40.0, "DD-r²SCAN": 41.0, "HISS": 41.0, "r²SCAN": 30.0}}], "electron_capture": {"reaction": "Co_La(+2) + e⁻ → Co_La(+1)", "centre": "attractive", "energy_released_eV": {"HSE06": 4.63, "DD-r²SCAN": 4.87, "HISS": 4.72, "r²SCAN": 4.26}, "barrier_rests_on_an_extended_curve_in": "HSE06, DD-r²SCAN, HISS and r²SCAN", "barrier_on_the_curves_eV": {"HSE06": "over 2.5", "DD-r²SCAN": "over 2.5", "HISS": "over 2.5", "r²SCAN": "over 2.5"}, "Marcus's_barrier_eV": {"HSE06": "over 2.5", "DD-r²SCAN": "over 2.5", "HISS": "over 2.5", "r²SCAN": "over 2.5"}, "emitted_light_eV": {"HSE06": 3.47, "DD-r²SCAN": 3.67, "HISS": 3.47, "r²SCAN": 3.4}, "its_width_at_0_K_eV": {"HSE06": 0.46, "DD-r²SCAN": 0.47, "HISS": 0.48, "r²SCAN": 0.43}, "absorbed_light_that_frees_the_carrier_eV": {"DD-r²SCAN": 5.95, "HISS": 5.87}, "doubts_on_the_cross_section": "In HSE06 the capture releases over three times its relaxation energy, where one vibration gives far too little, and other routes usually take over. An attractive centre often captures much faster through its hydrogen-like states.", "direct_multiphonon_cross_section_at_300_K_cm²": {"HSE06": "under 1e-24", "DD-r²SCAN": "under 1e-24", "HISS": "under 1e-24", "r²SCAN": "under 1e-24"}, "in_HSE06": {"coupling_eV_per_u½Å": 0.0063, "coupling_taken_at": "Co_La(+2)", "Sommerfeld_factor_at_300_K": 13.0}}, "hole_capture": {"reaction": "Co_La(+1) + h⁺ → Co_La(+2)", "centre": "repulsive", "energy_released_eV": {"HSE06": 0.61, "DD-r²SCAN": 1.16, "HISS": 1.18, "r²SCAN": -0.04}, "barrier_rests_on_an_extended_curve_in": "HSE06, DD-r²SCAN and r²SCAN", "barrier_on_the_curves_eV": {"HSE06": 0.04, "DD-r²SCAN": 0.0, "HISS": 0.0}, "Marcus's_barrier_eV": {"HSE06": 0.05, "DD-r²SCAN": 0.0, "HISS": 0.0, "r²SCAN": 0.21}, "emitted_light_eV": {"DD-r²SCAN": 0.08}, "absorbed_light_that_frees_the_carrier_eV": {"HSE06": 1.77, "DD-r²SCAN": 2.36, "HISS": 2.42, "r²SCAN": 0.83}, "direct_multiphonon_cross_section_at_300_K_cm²": {"HSE06": 2e-17, "DD-r²SCAN": 1.1e-16, "HISS": 1.1e-16, "r²SCAN": 2.3e-20}, "its_range_among_the_hybrids_in_decades": 0.7, "in_HSE06": {"coupling_eV_per_u½Å": 0.01, "coupling_taken_at": "Co_La(+2)", "Sommerfeld_factor_at_300_K": 0.02, "coefficient_at_300_K_cm³_per_s": 1.6e-10, "cross_section_cm²": {"150 K": 4.2e-18, "450 K": 4.1e-17}, "its_activation_energy_near_300_K_eV": 0.05}}, "agreement_between_methods": {"the_level_lies": {"in the gap's lower half": "HSE06, DD-r²SCAN and HISS", "outside the gap": "r²SCAN"}, "the_lower_barrier_on_the_curves_is": {"the hole's": "HSE06, DD-r²SCAN, HISS and r²SCAN"}, "the_electron's_capture_is": {"inverted": "HSE06, DD-r²SCAN, HISS and r²SCAN"}, "the_hole's_capture_is": {"not inverted": "HSE06 and r²SCAN", "inverted": "DD-r²SCAN and HISS"}, "range_of_λ_among_the_hybrids_as_percent_of_its_mean": 10}, "atoms_in_HSE06": {"orbital_that_takes_the_carrier": "By Löwdin's projections at x = 0.5 and one k-point, which can make like atoms differ, it has 73% on O5 (mostly p) and 6% on La8 (mostly d), and 7% on the half of the atoms that is furthest from the defect.", "bonds_and_near_distances_that_change_most_Å_from_+2_to_+1": ["La8–O5 2.667 → 2.385", "Co1–O5 3.35 → 3.60", "O2–O5 2.98 → 3.21", "O3–O5 2.98 → 3.21", "O5–La5 2.757 → 2.550", "O5–La4 2.755 → 2.550", "La6–O6 2.705 → 2.825", "La7–O7 2.705 → 2.825", "La8–O8 2.317 → 2.432"], "columns": "atom | place at x = 0, in Å from the defect's middle | move to x = 1, in Å | moments at x = 0 and 1, in μB | Bader charges likewise", "nearest_atoms": ["Co1 | 0.00 0.00 0.00 | 0.00 -0.03 -0.07 | 3.25 3.24 | 1.77 1.77", "O1 | 0.00 -1.77 0.25 | 0.00 -0.03 -0.07 | 0.42 0.42 | -1.20 -1.20", "O2 | -1.52 0.91 0.26 | -0.01 -0.05 -0.09 | 0.45 0.42 | -1.19 -1.20", "O3 | 1.52 0.91 0.26 | 0.02 -0.05 -0.09 | 0.45 0.42 | -1.19 -1.20", "O4 | 0.00 -0.01 -1.84 | 0.00 -0.02 -0.07 | 0.32 0.32 | -1.25 -1.25", "O5 | 0.00 2.37 2.38 | 0.00 0.27 -0.01 | 0.83 0.00 | -0.86 -1.44", "La1 | -2.02 1.14 -2.45 | -0.01 -0.01 -0.01 | 0.01 0.01 | 2.15 2.14", "La2 | 2.02 1.14 -2.45 | 0.01 -0.01 -0.01 | 0.01 0.01 | 2.15 2.14", "La3 | 0.00 -2.33 -2.46 | 0.00 -0.03 -0.01 | 0.01 0.01 | 2.15 2.14", "O6 | -2.32 -1.30 2.42 | 0.02 -0.04 -0.04 | 0.00 0.00 | -1.44 -1.44", "O7 | 2.32 -1.30 2.42 | -0.02 -0.04 -0.04 | 0.00 0.00 | -1.44 -1.44", "La4 | -1.99 3.41 0.78 | 0.10 -0.04 0.04 | 0.02 0.01 | 2.16 2.16", "La5 | 1.99 3.41 0.78 | -0.10 -0.04 0.04 | 0.02 0.01 | 2.16 2.16", "La6 | -2.01 1.01 3.79 | 0.04 0.09 -0.01 | 0.00 0.00 | 2.17 2.16", "La7 | 2.01 1.01 3.79 | -0.04 0.09 -0.01 | 0.00 0.00 | 2.17 2.16", "La8 | 0.00 4.61 3.82 | 0.00 -0.08 -0.01 | 0.03 0.00 | 2.14 2.14", "O8 | 0.00 6.85 4.39 | 0.00 0.03 0.02 | 0.02 0.00 | -1.39 -1.40"]}, "curves_in_HSE06": {"columns": "x | Q in u½Å | the cell's energy in eV above its own minimum, of Co_La(+2) | of Co_La(+1). Brackets mark a point that the curve leaves out, as one charge's electrons are changing their state there or before it, and a dash one that wasn't obtained.", "points": ["-1.90 | -7.02 | 2.595 | –", "-1.39 | -5.13 | 1.397 | –", "-0.91 | -3.34 | 0.598 | –", "-0.44 | -1.62 | 0.142 | (1.315)", "0.00 | 0.00 | 0.000 | 0.850", "0.25 | 0.92 | 0.045 | 0.493", "0.50 | 1.85 | 0.179 | 0.226", "0.75 | 2.77 | 0.392 | 0.058", "1.00 | 3.69 | (0.636) | 0.000", "1.39 | 5.13 | (0.800) | 0.154", "1.76 | 6.51 | – | 0.617", "2.13 | 7.87 | – | 1.416", "2.51 | 9.26 | – | 2.615"]}, "host_crystal": {"primitive_cell_Å": ["3.9352 0.0000 0.0000", "-1.9676 3.4080 0.0000", "0.0000 0.0000 6.1270"], "supercell_matrix": [[2, 4, 0], [2, -2, 0], [-1, -2, -2]], "nearest_image_Å": 13.6, "means_over_directions_in_r²SCAN": {"optical_permittivity": 4.45, "static_permittivity": 26.2, "mean_longitudinal_optical_phonon_meV": 64}, "masses_of_one_band_and_valley_in_HSE06": {"electron": {"density_of_states": 1.0, "harmonic_mean": 1.0}, "hole": {"density_of_states": 2.3, "harmonic_mean": 1.9}}}, "notes_on_the_results": {"notes_with_values_in_HSE06_unless_they_name_another_method": ["The search for starts, in HSE06 or r²SCAN, met a state well under its own lowest Co_La(+2), at this charge or another, in which the host had rearranged further or another defect had formed. That state wasn't taken as a start.", "In the search for starts Co_La(+2) had another spin within 0.1 eV, so its spin is undecided.", "At the other charge's structure Co_La(+1) has a lower electronic state than the one whose values are given: by 0.30 eV in HISS (net spin 5 μB).", "In r²SCAN the level lies outside the gap, so one of the two charges would give up its carrier to a band.", "With no defect, this host traps two holes in HSE06 as an O–O bond, and this level is little deeper than that, if at all. "]}, "run_times": ["HSE06 relaxation and search for lower electronic states in our DFT code, 3 runs (120 atoms): 39 to 61 s each on one H100.", "HSE06 in our DFT code: both charges' relaxations, the points of both curves, and the searches for lower electronic states (120 atoms): 305 s on one H100.", "HSE06 relaxation of the perfect supercell, and band edges in the primitive cell, in our DFT code (120 atoms): 19 s on one H200.", "HSE06 electron–phonon couplings with the band edges in our DFT code (120 atoms): 249 s on one H100.", "DD-r²SCAN in our DFT code: both charges' relaxations, the points of both curves, and the searches for lower electronic states (120 atoms): 358 s on one H100.", "DD-r²SCAN relaxation of the perfect supercell, and band edges in the primitive cell, in our DFT code (120 atoms): 19 s on one H200.", "HISS in our DFT code: both charges' relaxations, the points of both curves, and the searches for lower electronic states (120 atoms): 397 s on one H100.", "HISS relaxation of the perfect supercell, and band edges in the primitive cell, in our DFT code (120 atoms): 31 s on one H200.", "r²SCAN in our DFT code: both charges' relaxations, the points of both curves, and the searches for lower electronic states (120 atoms): 2,565 s on 32 vCPUs (Intel Xeon).", "r²SCAN relaxation of the perfect supercell, and band edges in the primitive cell, in our DFT code (120 atoms): 18 s on 32 vCPUs (AMD EPYC)."]}